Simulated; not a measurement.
{"formula": "KMgH3", "space_group": "Pm-3m", "property": "Bader charges", "method": {"name": "r²SCAN, with Bader's analysis of the density", "program": "our DFT code", "known_error": "In our tests on over 100 crystals, our DFT code's and VASP's mean charges of an element differed by 0.01 e in the median, and by about 0.3 e at most, in perchlorates, where our DFT code's match a calculation with all the electrons."}, "notes": ["A Bader charge is not an oxidation state: in a salt it's usually smaller, and in an alloy it also counts how the atoms share the space.", "Our own script averages the atoms' charges, and gives any maximum of the density on a bond between two like atoms of a non-metal or metalloid to those atoms.", "The remaining notes are on the crystal's structure and ground state.", "The gap in r²SCAN is typically 20 to 30% too narrow, by our tests."], "caution": "The crystal's structure or ground state is in some doubt; see the notes after the results.", "values": {"mean_charges_e": {"K": 0.78, "Mg": 1.66, "H": -0.81}, "mean_basin_volumes_Å3": {"K": 18.8, "Mg": 6.1, "H": 12.9}}, "structure": {"cell": {"a": 3.992}, "sites": [["K", "1a", 0, 0, 0], ["Mg", "1b", 0.5, 0.5, 0.5], ["H", "3c", 0, 0.5, 0.5]], "relaxed_in": "r²SCAN", "starting_structure": "a measured one from the Crystallography Open Database"}, "ground_state": {"method": "r²SCAN", "program": "our DFT code", "energy_above_hull_meV_per_atom": 0, "magnetic_order": "none"}, "notes_on_the_results": {"notes": ["The remaining notes are on the crystal's structure and ground state.", "Learned potentials relaxed some other structures of this formula and put them higher, and DFT didn't calculate them, so one may still be lower."]}, "run_times": {"this_property": ["Our DFT code, r²SCAN single point with Bader charges (5 atoms, 686 k-points): 2 s on 4 vCPUs (AMD EPYC)."]}}